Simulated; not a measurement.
{"formula": "LiHgPO4", "space_group": "P-42_1m", "property": "Seebeck coefficient against doping and temperature", "of": {"carriers": "electrons"}, "method": {"name": "Boltzmann equation at a constant relaxation time, on HSE06's bands with spin–orbit coupling, as our own script fitted them to its levels and r²SCAN's", "program": "The DFT code and BoltzTraP2 26.3.1", "known_error": "In our only tests with gaps over 1 eV in r²SCAN, on three oxides and TiCoSb, whose gaps reach 2.2 eV, it fell short of all 14 measured coefficients, typically by a third. Our checks add no k-points between the lines that a note describes, so a value can occasionally be off by several times what they show, above all where many bands cross near an edge, as in a supercell."}, "notes": ["Each mass is that of one parabolic band with as many electrons and the same conductivity or Seebeck coefficient.", "The values without an axis are for grains of all orientations side by side.", "While one sign of carrier conducts, the coefficient depends on how the relaxation time changes with energy, and not on its length. The second set of values has scattering in proportion to the density of states, which in doped crystals missed measurements by more, nearly always falling short, and sometimes had the wrong sign.", "The highest power factor is sought among the dopings of 10¹⁷ to 10²¹ per cm³ that give the coefficient the carriers' own sign, and leave the Fermi level within 0.5 eV of the gap.", "Doping only moves the Fermi level in the static crystal's bands, which is crude at 10²¹ per cm³. Phonon drag and polarons are left out, and whether the crystal can be so doped or so heated isn't calculated.", "The remaining notes are on the crystal's structure and ground state.", "The gap in r²SCAN is typically 20 to 30% too narrow, by our tests."], "caution": "Some of these results are doubtful; see the notes after them.", "values": {"net_doping_per_cm3": [1e+18, 1e+19, 1e+20, 1e+21], "seebeck_coefficient_microvolt_per_K": {"300 K": [-390, -200, -62, null], "600 K": [-480, -285, -115, null], "900 K": [-535, -338, -157, null]}, "seebeck_coefficient_with_scattering_by_density_of_states_microvolt_per_K": {"300 K": [-344, -159, -37, null], "600 K": [-431, -237, -75, null], "900 K": [-481, -285, -108, null]}, "seebeck_coefficient_by_axis_microvolt_per_K": {"a": {"300 K": [-390, -201, -63, null], "600 K": [-481, -286, -117, null], "900 K": [-537, -340, -160, null]}, "c": {"300 K": [-388, -199, -60, null], "600 K": [-476, -281, -108, null], "900 K": [-524, -327, -141, null]}}, "conductivity_over_relaxation_time_1e18_per_ohm_m_s": {"300 K": [0.065, 0.65, 6.1, null], "600 K": [0.063, 0.62, 5.9, null], "900 K": [0.06, 0.6, 5.7, null]}, "conductivity_over_relaxation_time_by_axis_1e18_per_ohm_m_s": {"a": {"300 K": [0.08, 0.79, 7.5, null], "600 K": [0.077, 0.76, 7.3, null], "900 K": [0.074, 0.74, 7.1, null]}, "c": {"300 K": [0.037, 0.37, 3.3, null], "600 K": [0.035, 0.35, 3.2, null], "900 K": [0.032, 0.32, 2.9, null]}}, "fermi_level_above_the_conduction_band_bottom_eV": {"300 K": [-0.05, 0.02, 0.17, null], "600 K": [-0.16, -0.03, 0.15, null], "900 K": [-0.29, -0.1, 0.13, null]}, "conductivity_mass_in_electron_masses": {"300 K": [0.43, 0.43, 0.46, null], "600 K": [0.45, 0.45, 0.48, null], "900 K": [0.47, 0.47, 0.49, null]}, "seebeck_mass_in_electron_masses": {"300 K": [0.45, 0.45, 0.46, null], "600 K": [0.45, 0.45, 0.46, null], "900 K": [0.46, 0.46, 0.47, null]}, "highest_power_factor_over_relaxation_time_1e10_W_per_m_K2_s": {"300 K": 2.9, "600 K": 8.0, "900 K": 14}, "doping_at_that_power_factor_per_cm3": {"300 K": 2e+19, "600 K": 7e+19, "900 K": 1e+20}, "seebeck_coefficient_at_that_power_factor_microvolt_per_K": {"300 K": -137, "600 K": -134, "900 K": -141}, "gap_of_these_bands_eV": 3.6}, "structure": {"cell": {"a": 4.606, "c": 8.086}, "sites": [["Li", "2a", 0, 0, 0], ["Hg", "2c", 0, 0.5, 0.3363], ["P", "2c", 0, 0.5, 0.7621], ["O", "4e", 0.1836, 0.6836, 0.6396], ["O", "4e", 0.3072, 0.8072, 0.1287]], "relaxed_in": "r²SCAN", "starting_structure": "a measured one from the Crystallography Open Database"}, "ground_state": {"method": "r²SCAN", "program": "dft", "energy_above_hull_meV_per_atom": 0, "magnetic_order": "none"}, "notes_on_the_results": {"notes": ["The bands are r²SCAN's, corrected by a fit to HSE06's own levels at 49 k-points. Near the edges the fit misses a point that is left out of it by about 2 meV, on average.", "The bands have a gap of 3.60 eV, against a gap of 2.46 eV in r²SCAN with spin–orbit coupling.", "Within 0.3 eV of their bottom, the conduction bands have minima at Γ (one valley).", "The sums count the calculated bands' states within 1.2 eV of the band edges, with BoltzTraP2's limit on the Fermi function's argument (fd._FD_XMAX) set to 60. For the second set, our script finds the mean squared velocity at each energy in bins of 0.005 meV, on up to eight randomly shifted k-meshes.", "BoltzTraP2 interpolated the bands from 367 k-points that symmetry leaves distinct, and misses further points near the edges by about 2 meV. The crystal's lattice planes lie up to 8.1 Å apart, so each k-point near a band edge was put on a line of 12 across the zone, at right angles to those planes. As a check, the sums were repeated with lines of half as many, and with a Fourier series that is smoother from one line to the next, each time with other random shifts. That changes the given tables of Seebeck coefficients and conductivities by 1% or less, with a coefficient's size taken as at least 86 μV/K and at most 500.", "A null Seebeck coefficient at one doping is where the Fermi level would lie over 0.5 eV beyond the gap, which wasn't calculated."]}, "run_times": {"this_property": ["r²SCAN+SOC single point with band energies, 5 runs (14 atoms, 75 k-points): from 5 s (bands at 6 k-points) to 24 s (bands at 101 k-points) on 16 vCPUs (AMD EPYC), summing to 75 s.", "Gaussian-process model of a hybrid's correction to the bands, 3 runs: 2 to 3 s each on 4 vCPUs (AMD EPYC), summing to 7 s.", "HSE06+SOC single point with band energies, 2 runs (14 atoms, 18 k-points, light settings): 2.0 min (bands at 19 k-points) and 2.2 min (bands at 24 k-points) on 16 vCPUs (AMD EPYC).", "r²SCAN+SOC single point with band energies, 2 runs (14 atoms, 75 k-points): 73 s (bands at 91 k-points) and 73 s (bands at 90 k-points) on 16 vCPUs (Intel Xeon).", "BoltzTraP2, band interpolation and Boltzmann transport, 3 runs (14 atoms, 16 bands): from 24 s (367 irreducible k-points) to 31 s (266 irreducible k-points) on 4 vCPUs (AMD EPYC), summing to 81 s.", "BoltzTraP2, band interpolation and search for valleys (14 atoms, 16 bands, 192 irreducible k-points): 3 s on 4 vCPUs (AMD EPYC).", "Together these used 2.2 vCPU-hours."]}}